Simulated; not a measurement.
{"formula": "Y3Ni7B2", "space_group": "P6_3/mmc", "property": "vacancy", "of": {"defect": "Y vacancy", "site": ["Y", "4f", "1/3", "2/3", 0.0318], "charge": 0}, "method": {"name": "r²SCAN supercell, relaxed in a fixed cell", "program": "dft", "known_error": "In 25 pure metals the vacancy's energy was 0.3 eV from the measured one on average and up to 1.1 eV off; no alloy or metallic compound was checked, and of magnetic compounds only two oxides, whose O vacancies were 0.3 and 0.9 eV too high."}, "notes": ["It is in a supercell of 96 atoms that repeats every 10.1 Å.", "An element's sites are numbered in the order in which the structure lists them."], "values": {"formation_energy_with_its_atom_put_in_its_element_eV": -0.22, "the_same_with_no_atom_moved_eV": 2.22, "element_as": "hcp Y (space group P6_3/mmc, ferromagnetic in r²SCAN, unlike the real metal; the moments lower that metal by about 40 meV per Y atom)", "change_of_net_moment_muB": 0.0}, "structure": {"cell": {"a": 5.06, "c": 14.189}, "sites": [["Y", "2c", "1/3", "2/3", 0.25], ["Y", "4f", "1/3", "2/3", 0.0318], ["Ni", "2a", 0, 0, 0], ["Ni", "12k", 0.1652, 0.3304, 0.6498], ["B", "2b", 0, 0, 0.25], ["B", "2d", "1/3", "2/3", 0.75]], "relaxed_in": "r²SCAN", "starting_structure": "a calculated one from the Materials Project"}, "ground_state": {"method": "r²SCAN", "program": "dft", "energy_above_hull_meV_per_atom": 0, "magnetic_order": "none"}, "notes_on_the_results": {"notes": ["Of the sites that DFT relaxed, the cheapest is Y2. Since its energy is below zero, the perfect crystal would give up some Y to the element.", "Relaxing moves the nearest atoms: 12 Ni by 0.09 Å outwards on average; 4 Y by 0.32 to 0.70 Å inwards.", "A learned potential (PET-OMat) gave DFT its first guess, and found no other low minimum by pushing the atoms around this vacancy. From the undistorted crystal, DFT reached the same energy. A further site was relaxed only with that potential, which puts Y1 higher, though it can misrank them."]}, "run_times": {"this_property": ["The learned potential PET-OMat, relaxations of a supercell with a vacancy (95 atoms, 2 defect positions): 52 s on 16 vCPUs (AMD EPYC).", "r²SCAN relaxation in a fixed cell, 3 runs (18 k-points): from 97 s (95 atoms, 4 steps) to 3.0 min (96 atoms, 4 steps) on 16 vCPUs (Intel Xeon), summing to 7.2 min.", "r²SCAN single point, 7 runs: from 25 s (24 atoms, 576 k-points) to 4.3 min (95 atoms, 18 k-points, spin-polarised) on 16 vCPUs (Intel Xeon), summing to 20 min.", "r²SCAN single point (24 atoms, 72 k-points): 17 s on 4 vCPUs (Intel Xeon).", "Together these used 7.5 vCPU-hours.", "Its runs, timed or not, include those on the perfect crystal, but not any shared ones behind its element's energy."]}}